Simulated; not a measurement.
{"material": "Hf0.5Zr0.5O2 with Al on 3.12% of the cation sites and H on 1.56% of the anion sites, stress-free", "wanted": "its permittivity, stiffness and piezoelectric constants", "series": ["Hf0.5Zr0.5O2 with 1 Al on cation sites and 1 X on anion sites, in a cell of 32 formula units, stress-free: the element X changes", "Fluorite oxides with 1 Al on cation sites and 1 H on anion sites, in a cell of 32 formula units, stress-free: the host changes", "Hf0.5Zr0.5O2 with 1 X on cation sites and 1 H on anion sites, in a cell of 32 formula units, stress-free: the element X changes", "Hf0.5Zr0.5O2 with n Al on cation sites and n H on anion sites, in a cell of 32 formula units, stress-free: the number n changes"], "method": "Plane-wave PAW DFT in our DFT code, at 0 K, in a neutral periodic cell of 32 formula units, Zr16Hf15AlO63H, with a smooth cutoff centred at 570 eV (510 in HSE06). Structures were searched with the learned potential PET-MAD, and relaxed on the forces of r²SCAN+rVV10. The cations are in one fixed quasi-random arrangement. Vacancies and guest anions are on the lowest sites that a search of each stress-free phase found. The search for the tetragonal phase leans against forms in which Hf and Zr lose their eighth bond, so such a form can lie lower. The cell's edges are relaxed and its angles held, but for the monoclinic one. Values in r²SCAN, PBEsol, LDA and HSE06 are each relaxed again in that functional, on its own lattice. Gaps are between the last filled and the first empty level on four k-points that include Γ, after a search for lower electronic states. Optical permittivities and Born charges are by perturbation theory, on k-points that our DFT code refines. The ions' harmonic response, the stiffness and the Berry phases are by finite differences on the k-point (¼, ¼, ¼), and in HSE06 on those four points.", "definitions": "Permittivities are relative and at fixed strain, stiffnesses are at fixed field, and piezoelectric constants are the proper ones. All are those of one domain, with no part from moving walls, hopping defects or a change of phase. Axes 1, 2 and 3 are x, y and z, which lie along or near each cell's a, b and c. In the polar phase a is the long axis, and c points along the polarisation as counted from the fluorite structure. The tetragonal phase has a cell like the fluorite's, and its fourfold axis is that of its largest shift, which is usually a. d33f is along c, with the plane across it clamped. A mean is a third of the trace. The effective polar frequency is that at which one vibration with all the Born charges' strength would give the ions' part of the permittivity. The shifts are means along axis 3, for a field or a strain along it, and linearity is tested only there. Coordinations are Hoppe's effective ones.", "known_errors": ["Mean errors of r²SCAN+rVV10 against measurements at room temperature, with marks that were set beforehand: monoclinic and polar fluorites' static permittivity, 17% on 4 values (mark 25%); bulk yttria-stabilised zirconia's static permittivity, 21% on 4 values (mark 20%) and 44% on 1 change with doping, which misses; doped tetragonal and cubic films' static permittivity, 41% on 6 values (mark 25%), which misses; yttria-stabilised zirconia's optical permittivity, 9% on 1 value (mark 10%).", "For HfO2 and its alloys alone, the sizes were off by these amounts: static permittivity −31 to +145% (8 values).", "For ZrO2 and its alloys alone, the sizes were off by these amounts: static permittivity −11 to +27% (6 values); optical permittivity +9% (1 value).", "Laboratories differ by up to about half on these permittivities. Stiffnesses, piezoelectric constants, strained films and uncompensated vacancies weren't checked against measurements.", "Against denser k-meshes, in one or two doped cells, the semilocal permittivities, stiffnesses and e33 moved by 0.2% at most, and the shears' e by under 2%, but the one k-point splits tetragonal HfO2's two equal principal values by up to 6%.", "In 16 polar cells VASP, along our DFT code's patterns of shifts, differed on average by 2.9% in the ions' part of ε33, 3.7% in e33 and 0.6% in C33.", "In 3 doped hafnias, the standard deviation between two or three quasi-random arrangements was 0 to 2% in the monoclinic phase's mean static permittivity, 1 to 5% in the polar one's, 18 to 39% in the tetragonal one's and 7 to 43% in e33.", "In 5 doped zirconias, the standard deviation between two or three quasi-random arrangements was 0 to 1% in the monoclinic phase's mean static permittivity, 1 to 10% in the polar one's, 2 to 7% in the tetragonal one's and 3 to 32% in e33."], "doubts": ["Some of these results are doubtful; see the notes after them."], "phases": {"polar orthorhombic (Pca2₁)": {"mean_static_permittivity": {"r²SCAN+rVV10": 22.8, "r²SCAN": 23.6, "PBEsol": 24.1, "LDA": 22.6, "HSE06": 22.7}, "static_permittivity_11_22_33": {"r²SCAN+rVV10": [19.7, 24.7, 24.0], "r²SCAN": [20.2, 25.7, 24.7], "PBEsol": [20.9, 26.6, 24.8], "LDA": [19.8, 24.9, 23.2], "HSE06": [19.5, 24.6, 24.0]}, "mean_optical_permittivity": {"r²SCAN+rVV10": 4.88, "r²SCAN": 4.86, "PBEsol": 5.31, "LDA": 5.31, "HSE06": 4.54}, "e33_C_per_m2": {"r²SCAN+rVV10": -1.65, "r²SCAN": -1.51, "PBEsol": -1.58, "LDA": -1.75, "HSE06": -1.49}, "e31_C_per_m2": {"r²SCAN+rVV10": -1.65, "r²SCAN": -1.9, "PBEsol": -1.58, "LDA": -1.27, "HSE06": -1.96}, "e32_C_per_m2": {"r²SCAN+rVV10": -1.66, "r²SCAN": -1.65, "PBEsol": -1.6, "LDA": -1.54, "HSE06": -1.59}, "e15_C_per_m2": {"r²SCAN+rVV10": -0.26, "r²SCAN": -0.32, "PBEsol": -0.25, "LDA": -0.18, "HSE06": -0.34}, "e24_C_per_m2": {"r²SCAN+rVV10": 0.68, "r²SCAN": 0.68, "PBEsol": 0.73, "LDA": 0.75, "HSE06": 0.6}, "d33_pm_per_V": {"r²SCAN+rVV10": -2.8, "r²SCAN": -2.2, "PBEsol": -2.7, "LDA": -3.5, "HSE06": -2.1}, "d31_pm_per_V": {"r²SCAN+rVV10": -2.6, "r²SCAN": -3.9, "PBEsol": -2.6, "LDA": -1.1, "HSE06": -4.3}, "d32_pm_per_V": {"r²SCAN+rVV10": -2.3, "r²SCAN": -2.2, "PBEsol": -2.4, "LDA": -2.3, "HSE06": -1.9}, "d15_pm_per_V": {"r²SCAN+rVV10": -2.8, "r²SCAN": -3.8, "PBEsol": -3.0, "LDA": -1.8, "HSE06": -4.3}, "d24_pm_per_V": {"r²SCAN+rVV10": 7.5, "r²SCAN": 7.6, "PBEsol": 8.6, "LDA": 8.3, "HSE06": 6.4}, "d33f_pm_per_V": {"r²SCAN+rVV10": -4.34, "r²SCAN": -3.93, "PBEsol": -4.32, "LDA": -4.65, "HSE06": -3.79}, "C11_C22_C33_GPa": {"r²SCAN+rVV10": [379, 394, 380], "r²SCAN": [356, 392, 384], "PBEsol": [365, 377, 365], "LDA": [403, 396, 375], "HSE06": [350, 403, 394]}, "C23_C13_C12_GPa": {"r²SCAN+rVV10": [128, 112, 147], "r²SCAN": [128, 103, 136], "PBEsol": [126, 112, 144], "LDA": [134, 128, 165], "HSE06": [129, 100, 133]}, "C44_C55_C66_GPa": {"r²SCAN+rVV10": [92, 90, 130], "r²SCAN": [90, 83, 124], "PBEsol": [85, 84, 123], "LDA": [90, 94, 133], "HSE06": [93, 81, 123]}, "Hill_bulk_and_shear_moduli_GPa": {"r²SCAN+rVV10": [214, 112], "r²SCAN": [207, 108], "PBEsol": [208, 105], "LDA": [225, 112], "HSE06": [207, 109]}, "gap_eV": {"r²SCAN+rVV10": 4.47, "r²SCAN": 4.48, "PBEsol": 3.95, "LDA": 3.95, "HSE06": 5.64}, "lattice_constants_A": {"r²SCAN+rVV10": [5.249, 5.025, 5.045], "r²SCAN": [5.265, 5.037, 5.061], "PBEsol": [5.24, 5.021, 5.039], "LDA": [5.194, 4.984, 4.996], "HSE06": [5.255, 5.032, 5.055]}, "what_explains_them_in_r²SCAN+rVV10": {"volume_per_cation_site_A3": 33.27, "density_g_per_cm3": 8.068, "by_element": {"Al": {"coordination": 5.8, "bond_A": 1.955, "bader_charge_e": 2.6, "mean_born_charge_e": 3.42, "shift_against_O_pm_per_MV_per_cm": 0.39, "shift_against_O_pm_per_percent_of_strain": -0.38}, "Hf": {"coordination": 6.8, "bond_A": 2.125, "bader_charge_e": 2.72, "mean_born_charge_e": 5.21, "shift_against_O_pm_per_MV_per_cm": 0.74, "shift_against_O_pm_per_percent_of_strain": -1.09}, "Zr": {"coordination": 6.7, "bond_A": 2.142, "bader_charge_e": 2.69, "mean_born_charge_e": 5.32, "shift_against_O_pm_per_MV_per_cm": 0.82, "shift_against_O_pm_per_percent_of_strain": -1.27}, "O": {"coordination": 3.4, "bond_A": 2.127, "bader_charge_e": -1.36, "mean_born_charge_e": -2.63}, "H": {"coordination": 2.9, "bond_A": 2.047, "bader_charge_e": -0.61, "mean_born_charge_e": -0.9, "shift_against_O_pm_per_MV_per_cm": 0.1, "shift_against_O_pm_per_percent_of_strain": -0.27}}, "largest_shear_stress_that_the_held_shape_leaves_GPa": 0.8, "anions'_mean_polar_shift_A": 0.276, "vacancies'_and_guest_anions'_sites": [{"what": "H", "bonded_sites": ["Al", "Hf", "Hf", "Hf"], "nearest_dopant_A": 2.2}], "effective_polar_frequency_per_cm": 313, "ions'_part_of_the_permittivity_33": {"linear": 19.2, "between fields of ±1 MV/cm": 19.2}, "with_the_ions_clamped": {"e33_C_per_m2": 0.62, "C33_GPa": 434}, "ions'_part_of_e33_C_per_m2": {"linear": -2.27, "between strains of ±0.5%": -2.27}}}, "tetragonal (P4₂/nmc)": {"mean_static_permittivity": {"r²SCAN+rVV10": 52.0, "r²SCAN": 59.7, "PBEsol": 54.5, "LDA": 40.8, "HSE06": 30.0}, "static_permittivity's_principal_values": {"r²SCAN+rVV10": [18.2, 65.7, 72.0], "r²SCAN": [18.0, 61.4, 99.7], "PBEsol": [19.5, 68.6, 75.3], "LDA": [20.7, 50.1, 51.7], "HSE06": [18.1, 35.1, 36.8]}, "mean_optical_permittivity": {"r²SCAN+rVV10": 4.91, "r²SCAN": 4.86, "PBEsol": 5.35, "LDA": 5.39, "HSE06": 4.52}, "gap_eV": {"r²SCAN+rVV10": 4.74, "r²SCAN": 4.78, "PBEsol": 4.17, "LDA": 4.05, "HSE06": 5.79}, "lattice_constants_A": {"r²SCAN+rVV10": [5.184, 5.054, 5.054], "r²SCAN": [5.219, 5.068, 5.068], "PBEsol": [5.167, 5.047, 5.047], "LDA": [5.09, 5.01, 5.008], "HSE06": [5.216, 5.082, 5.067]}, "share_of_Hf_and_Zr_with_eight_bonds_of_those_that_vacancies_allow": {"r²SCAN+rVV10": 1.0, "r²SCAN": 0.9, "PBEsol": 1.0, "LDA": 1.0, "HSE06": 0.48}, "no_value": {"r²SCAN+rVV10": "It's unstable against some strain, so nothing that rests on its stiffness is given."}, "what_explains_them_in_r²SCAN+rVV10": {"volume_per_cation_site_A3": 33.1, "density_g_per_cm3": 8.109, "by_element": {"Al": {"coordination": 4.0, "bond_A": 1.823, "bader_charge_e": 2.58, "mean_born_charge_e": 3.23, "shift_against_O_pm_per_MV_per_cm": 1.03}, "Hf": {"coordination": 6.6, "bond_A": 2.132, "bader_charge_e": 2.73, "mean_born_charge_e": 5.28, "shift_against_O_pm_per_MV_per_cm": 2.79}, "Zr": {"coordination": 6.6, "bond_A": 2.149, "bader_charge_e": 2.7, "mean_born_charge_e": 5.38, "shift_against_O_pm_per_MV_per_cm": 2.49}, "O": {"coordination": 3.2, "bond_A": 2.127, "bader_charge_e": -1.37, "mean_born_charge_e": -2.66}, "H": {"coordination": 2.7, "bond_A": 2.083, "bader_charge_e": -0.62, "mean_born_charge_e": -0.96, "shift_against_O_pm_per_MV_per_cm": -0.11}}, "largest_shear_stress_that_the_held_shape_leaves_GPa": 0.6, "anions'_mean_tetragonal_shift_along_a_b_c_A": [0.28, 0.04, 0.03], "vacancies'_and_guest_anions'_sites": [{"what": "H", "bonded_sites": ["Al", "Hf", "Hf", "Zr"], "nearest_dopant_A": 2.4}], "effective_polar_frequency_per_cm": 194, "ions'_part_of_the_permittivity_33": {"linear": 63.5, "between fields of ±1 MV/cm": 63.8}}}, "monoclinic (P2₁/c)": {"mean_static_permittivity": {"r²SCAN+rVV10": 18.1, "r²SCAN": 18.4, "PBEsol": 19.0, "LDA": 18.1, "HSE06": 17.7}, "static_permittivity's_principal_values": {"r²SCAN+rVV10": [14.9, 19.0, 20.4], "r²SCAN": [15.3, 19.2, 20.7], "PBEsol": [15.6, 19.8, 21.5], "LDA": [14.8, 18.9, 20.6], "HSE06": [15.0, 18.4, 19.8]}, "mean_optical_permittivity": {"r²SCAN+rVV10": 4.69, "r²SCAN": 4.66, "PBEsol": 5.09, "LDA": 5.1, "HSE06": 4.36}, "Hill_bulk_and_shear_moduli_GPa": {"r²SCAN+rVV10": [185, 93]}, "gap_eV": {"r²SCAN+rVV10": 4.26, "r²SCAN": 4.29, "PBEsol": 3.68, "LDA": 3.61, "HSE06": 5.35}, "lattice_constants_A": {"r²SCAN+rVV10": [5.29, 5.11, 5.188], "r²SCAN": [5.323, 5.133, 5.184], "PBEsol": [5.293, 5.111, 5.175], "LDA": [5.235, 5.065, 5.145], "HSE06": [5.318, 5.134, 5.17]}, "what_explains_them_in_r²SCAN+rVV10": {"angles_deg": [90.0, 90.0, 99.3], "volume_per_cation_site_A3": 34.6, "density_g_per_cm3": 7.758, "by_element": {"Al": {"coordination": 4.8, "bond_A": 1.902, "bader_charge_e": 2.58, "mean_born_charge_e": 3.38, "shift_against_O_pm_per_MV_per_cm": 0.62}, "Hf": {"coordination": 6.7, "bond_A": 2.124, "bader_charge_e": 2.72, "mean_born_charge_e": 5.15, "shift_against_O_pm_per_MV_per_cm": 0.51}, "Zr": {"coordination": 6.7, "bond_A": 2.136, "bader_charge_e": 2.68, "mean_born_charge_e": 5.23, "shift_against_O_pm_per_MV_per_cm": 0.54}, "O": {"coordination": 3.4, "bond_A": 2.124, "bader_charge_e": -1.36, "mean_born_charge_e": -2.59}, "H": {"coordination": 2.2, "bond_A": 2.115, "bader_charge_e": -0.62, "mean_born_charge_e": -0.89, "shift_against_O_pm_per_MV_per_cm": -0.17}}, "largest_shear_stress_that_the_held_shape_leaves_GPa": 0.6, "vacancies'_and_guest_anions'_sites": [{"what": "H", "bonded_sites": ["Al", "Hf", "Zr"], "nearest_dopant_A": 2.0}], "effective_polar_frequency_per_cm": 355, "ions'_part_of_the_permittivity_33": {"linear": 14.2, "between fields of ±1 MV/cm": 14.2}}}}, "changes": {"from": "Hf0.5Zr0.5O2, stress-free", "the polar phase's mean static permittivity": {"r²SCAN+rVV10": -0.1, "r²SCAN": 0.0, "PBEsol": -0.1, "LDA": -0.1, "HSE06": 0.0, "methods_agree_on_the_sign": "too close to tell"}, "the polar phase's e33, in C/m²": {"r²SCAN+rVV10": -0.13, "r²SCAN": -0.14, "PBEsol": -0.14, "LDA": -0.14, "HSE06": -0.14, "methods_agree_on_the_sign": "yes"}, "the polar phase's d33 with its plane clamped, in pm/V": {"r²SCAN+rVV10": -0.46, "r²SCAN": -0.45, "PBEsol": -0.5, "LDA": -0.49, "HSE06": -0.47, "methods_agree_on_the_sign": "yes"}, "the tetragonal phase's mean static permittivity": {"r²SCAN+rVV10": -8.2, "r²SCAN": -17.6, "PBEsol": -8.9, "LDA": -5.4, "HSE06": -32.9, "methods_agree_on_the_sign": "yes"}, "the monoclinic phase's mean static permittivity": {"r²SCAN+rVV10": -0.4, "r²SCAN": -0.4, "PBEsol": -0.4, "LDA": -0.4, "HSE06": -0.4, "methods_agree_on_the_sign": "yes"}}, "r²SCAN+rVV10_structure_of_the_polar_phase": {"cell_A": [[10.497, 0.0, 0.0], [0.0, 10.051, 0.0], [0.0, 0.0, 10.091]], "fractional_positions": {"Al": "0.9679 0.0049 0.9849", "Hf": "0.9833 0.9900 0.5019; 0.0171 0.7585 0.2499; 0.9857 0.4923 0.4992; 0.0144 0.2589 0.7491; 0.7341 0.7592 0.5002; 0.7348 0.2583 0.4989; 0.5148 0.7578 0.7497; 0.5190 0.7564 0.2502; 0.4831 0.4891 0.0010; 0.4837 0.4912 0.5000; 0.5146 0.2601 0.7498; 0.2711 0.9908 0.2530; 0.2374 0.7582 0.0018; 0.2326 0.7578 0.5025; 0.2301 0.2511 0.9992", "Zr": "0.0149 0.7661 0.7599; 0.9860 0.4929 0.0009; 0.0164 0.2517 0.2453; 0.7648 0.9939 0.7505; 0.7740 0.9922 0.2452; 0.7376 0.7584 0.9969; 0.7651 0.4921 0.7477; 0.7667 0.4908 0.2523; 0.7353 0.2591 0.9991; 0.4864 0.9903 0.0003; 0.4853 0.9887 0.5021; 0.5165 0.2586 0.2507; 0.2640 0.9920 0.7550; 0.2649 0.4919 0.7516; 0.2650 0.4897 0.2503; 0.2334 0.2572 0.5009", "O": "0.8658 0.8641 0.8782; 0.8824 0.8543 0.6257; 0.8683 0.8519 0.3734; 0.9133 0.8765 0.1217; 0.9324 0.5950 0.8228; 0.8170 0.5889 0.5662; 0.9365 0.5902 0.3191; 0.8209 0.5958 0.0745; 0.8666 0.3584 0.8733; 0.8837 0.3550 0.6234; 0.8668 0.3554 0.3749; 0.8845 0.3565 0.1232; 0.9344 0.0921 0.8213; 0.8165 0.0890 0.5684; 0.9346 0.0906 0.3266; 0.8183 0.0898 0.0617; 0.6146 0.8942 0.8734; 0.6326 0.8930 0.6251; 0.6181 0.8934 0.3743; 0.6409 0.8900 0.1244; 0.6844 0.6624 0.8181; 0.5671 0.6593 0.5700; 0.6846 0.6597 0.3213; 0.5668 0.6584 0.0688; 0.6144 0.3960 0.8740; 0.6328 0.3936 0.6239; 0.6168 0.3940 0.3762; 0.6334 0.3954 0.1246; 0.6825 0.1635 0.8164; 0.5658 0.1608 0.5677; 0.6873 0.1606 0.3166; 0.5665 0.1591 0.0690; 0.3663 0.8537 0.8755; 0.3816 0.8529 0.6265; 0.3676 0.8522 0.3759; 0.3861 0.8532 0.1258; 0.4341 0.5889 0.8198; 0.3172 0.5900 0.5684; 0.4358 0.5876 0.3179; 0.3161 0.5870 0.0673; 0.3650 0.3533 0.8760; 0.3834 0.3563 0.6255; 0.3672 0.3550 0.3758; 0.3829 0.3514 0.1242; 0.4338 0.0898 0.8192; 0.3156 0.0874 0.5693; 0.4348 0.0863 0.3175; 0.3134 0.0826 0.0690; 0.1098 0.9017 0.9002; 0.1315 0.8957 0.6302; 0.1180 0.8978 0.3715; 0.1843 0.6654 0.8216; 0.0669 0.6611 0.5715; 0.1852 0.6601 0.3222; 0.0712 0.6623 0.0729; 0.1150 0.3942 0.8741; 0.1324 0.3954 0.6239; 0.1156 0.3928 0.3729; 0.1342 0.3875 0.1219; 0.1846 0.1642 0.8155; 0.0653 0.1587 0.5702; 0.1868 0.1594 0.3173; 0.0648 0.1412 0.0669", "H": "0.1575 0.8702 0.1421"}}, "notes_on_the_results": {"doubts": ["In HSE06 the tetragonal cell has distorted with the cell's own period, and only 48% of the Hf and Zr that could have eight bonds keep them. That can halve its permittivity. The other methods are in a less distorted form.", "In r²SCAN+rVV10 the tetragonal cell would deform if it were wholly free, so its permittivity is only that of a held cell. The other methods weren't tested for that.", "The methods disagree widely on the tetragonal phase's mean static permittivity: from 30.0 to 59.7."]}, "run_times": ["one phase's search with PET-MAD, and its r²SCAN+rVV10 relaxations in our DFT code, 6 runs (96 atoms): 873 to 3,485 s each on 8 vCPUs (AMD EPYC, Intel Xeon).", "r²SCAN+rVV10 relaxations and responses to fields and strains, for 3 phases, in our DFT code (96 atoms): 6,532 s on 16 vCPUs (AMD EPYC 9755).", "the phases relaxed again in r²SCAN, in our DFT code, with steps from PET-MAD (96 atoms): 292 s on 8 vCPUs (AMD EPYC).", "r²SCAN relaxations and responses to fields and strains, for 3 phases, in our DFT code (96 atoms): 2,134 s on 16 vCPUs (Intel Xeon).", "the phases relaxed again in PBEsol, in our DFT code, with steps from PET-MAD (96 atoms): 519 s on 8 vCPUs (Intel Xeon).", "PBEsol relaxations and responses to fields and strains, for 3 phases, in our DFT code (96 atoms): 1,927 s on 16 vCPUs (Intel Xeon 6975P-C).", "the phases relaxed again in LDA, in our DFT code, with steps from PET-MAD (96 atoms): 632 s on 8 vCPUs (Intel Xeon).", "LDA relaxations and responses to fields and strains, for 3 phases, in our DFT code (96 atoms): 1,251 s on 16 vCPUs (AMD EPYC).", "HSE06 relaxations and responses to fields and strains, for 3 phases, in our DFT code (96 atoms): 461 s on one H100."]}